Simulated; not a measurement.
{"formula": "Y2PdSi3", "space_group": "Fmmm", "property": "surface energy and work function", "of": {"face": "(0 0 1)", "terminations": ["2 Y, with PdSi at 1.18 Å beneath it as cut", "PdSi, with 2 Si at 1.17 Å beneath it as cut"]}, "method": {"name": "r²SCAN on a slab", "program": "dft", "known_error": "In our r²SCAN tests, work functions were 0.2 eV too low on average and up to 0.7 (37 faces of 16 crystals), and five elements' mean surface energies within 21% of measurement; compounds' are untested."}, "notes": ["The surface stress is rough: in our test on one face of a metal, it went from 0.8 to 1.9 N/m with the mesh and the thickness.", "The cut breaks 24.1 Y–Si (3.11 to 3.12 Å), 12.0 Y–Pd (3.11 Å) and 6.0 Pd–Si (2.35 Å) bonds per nm², for the two new faces together.", "The slab's two sides differ, so its energy and stress are their means, and any pair of numbers is in the order of the terminations.", "The slab is bare and stoichiometric. A learned potential (PET-OMat) chose its cut and starting positions, from which r²SCAN relaxed it, with its middle held. A reconstruction may have been missed, and no other thickness was tried."], "structure": {"cell": {"a": 8.179, "b": 8.123, "c": 14.066}, "sites": [["Y", "8f", 0.25, 0.25, 0.25], ["Y", "8g", 0.2446, 0, 0], ["Pd", "8i", 0, 0, 0.3331], ["Si", "8i", 0, 0, 0.1658], ["Si", "16m", 0, 0.2505, 0.0831]], "relaxed_in": "r²SCAN", "starting_structure": "a calculated one from the Alexandria database", "slab": {"atoms": 24, "thickness_A": 14.1, "surface_cell": {"a": 5.76, "b": 5.76, "gamma": 89.6}}}, "values": {"mean_surface_energy_J_per_m2": 1.84, "work_function_eV": [2.81, 4.94], "mean_tensile_surface_stress_averaged_over_directions_N_per_m": 1.0, "outer_atoms_move_out_from_slab_middle_A": [{"Y": -0.27}, {"Si": 0.15, "Pd": -0.24}]}, "ground_state": {"method": "r²SCAN", "program": "dft", "energy_above_hull_meV_per_atom": 0, "magnetic_order": "none"}, "notes_on_the_results": {"notes": ["Another cut of this face gives 1.7 J/m²."]}, "run_times": {"this_property": ["The learned potential PET-OMat, first guess at the structure, which DFT may not use (12 atoms): 12 s on 4 vCPUs (AMD EPYC).", "The learned potential PET-OMat, screening and relaxations of candidate slabs, 3 runs (at most 112 atoms): from 42 s (1 face) to 3.4 min (13 faces) on 16 vCPUs, summing to 4.8 min.", "r²SCAN relaxation in a fixed cell, 6 runs (cell with vacuum): from 36 s (48 atoms, 25 k-points, 5 steps) to 2.0 min (36 atoms, 25 k-points, 7 steps) on 16 vCPUs (Intel Xeon), summing to 6.7 min.", "r²SCAN single point, 10 runs: from 26 s (12 atoms, 784 k-points) to 86 s (36 atoms, 49 k-points, cell with vacuum) on 16 vCPUs (Intel Xeon), summing to 9.6 min.", "Together these used 5.6 vCPU-hours.", "These runs were for 6 cuts of its faces together."]}}